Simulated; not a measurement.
{"compound": "Cd2(C7H14NS2)4", "formula": "C28H56Cd2N4S8", "g_per_mol": 930.1, "ligands_with_charges_guessed_from_their_bond_lengths": {"C7H14NS2": "CC(C)N(C(=S)[S-])C(C)C, bound 2 by 2 S, 2 by 2 S to 2 metal atoms"}, "crystal": "The start is a measured structure (at 293 K, Fang-fang Jian et al., 1999, doi:10.1107/S0108270198012062; COD 2008195). As it's used here, it's in P2_1/c and is made of molecules, with 2 C28H56Cd2N4S8 in a primitive cell.", "method": "Plane-wave PAW DFT in VASP 6.6.1, at 520 eV, without spin–orbit coupling. rev-vdW-DF2 relaxed the crystal, with its cell and in its starting symmetry unless a mode at Γ proved clearly unstable, and the free molecule. r²SCAN-D4, r²SCAN+rVV10 and, in all but the dearest crystals, PBE0-D4 are single points on those structures. The compound is taken to stay this crystal and to evaporate whole: melting, other crystal forms, the loss of a ligand and decomposition weren't calculated, so a value doesn't show that it can be sublimed. Each molecule is in a cube that keeps it over 9 Å from its images, with a dipole correction. The crystal's k-mesh is 2×2×1 for its energies, in a primitive cell of 11.1×11.3×16.8 Å, and repeats over at least 10.5 Å for its relaxation. PBE0's exact exchange is cut off at 7 Å in both phases. No other size of molecule was tried in the vapour. Every method shares rev-vdW-DF2's harmonic vibrations. The crystal has no thermal expansion or disorder, which overstates the entropy of sublimation and the pressure. The gas is ideal, with one conformer and any mirror image. Above its melting point the real pressure is the liquid's, which is lower. The vibrations come from finite differences, of 0.007 Å in the gas and 0.015 Å in the crystal, in a cell of 196 atoms at one k-point, with Phonopy and no dipole–dipole correction. Imaginary modes count as real, and none as under 8 cm⁻¹. By our own approximation, each group that can turn has a weak further spring, so that its entropy tends to a free rotor's and doesn't grow without limit.", "known_errors": ["In a check against measurements, rev-vdW-DF2 met our marks for enthalpies and temperatures, but missed our mark for changes between like compounds. They're mostly halides, carbonyls, cyclopentadienyls and β-diketonates, with no amide or alkoxide. Some vibrations, single points and gases' shapes were redone after its first scores.", "On 69 measured crystals the enthalpy's mean error was 13% in rev-vdW-DF2, 13% in r²SCAN-D4, 19% in r²SCAN+rVV10 and 11% in PBE0-D4, with biases of +8%, +3%, +17% and +3%. Part of that is the measurements', as two of one compound differ by 13% on average, in the 39 that have several. In rev-vdW-DF2 the change between 92 like pairs was off by 14 kJ/mol (81% of its mean size), with the right sign in 40 of the 53 changes of 10 kJ/mol or more.", "On 29, the kelvins at which a measured pressure is reached were off by 8%, 12%, 8% and 12%, in that order of methods, and the pressures by a mean 1.0, 1.6, 1.0 and 1.7 powers of ten. For the 16 metal-organics, hypothetical packings included, log10 of the calculated pressure over the measured one averaged +1.2, +1.9, +0.1 and +2.4, and 9 M(acac)3's entropies of sublimation were 12 to 20% too high, which r²SCAN+rVV10's high enthalpies offset.", "Hypothetical packings were off by 24% in 25 enthalpies and 15% in 6 temperatures, in rev-vdW-DF2. The worst temperature, ZrBr4's, was off by -44%.", "A second DFT program, our DFT code, repeated 44 early crystals' static energies on the same structures. It differed by a mean 1.5% in r²SCAN+rVV10, but was always lower in rev-vdW-DF2: by 4 to 7% for compounds with carbon, and by up to 18% for halides.", "In small crystals, 680 eV (six tested) or finer grids (five) moved the static energies by 0.6% at most. Another 3 Å on the least vacuum and the mesh's least repeat (eleven) moved them by up to 0.3%, or 2% in SbI3. A larger cell for the vibrations moved six crystals' entropies by up to 1.6%, and their lowest optical modes by up to 7%, but in 39 whose first cell had forces of over 0.04 eV/Å it moved the entropy by up to 6%, and in 17 of those a low mode by 10 to 58%. ", "For a random 30 early molecules of over 35 atoms, a longer search of the gas's shapes, from another seed, gained at most 0.6 kJ/mol (0.3% of the static energy). "], "spin": {"net_unpaired_electrons": "0", "about": "No other spin of the crystal's own molecule was calculated. The monomer's spin was chosen separately."}, "sublimation": [{"change": "Cd2(C7H14NS2)4, crystal → Cd2(C7H14NS2)4, gas", "static_energy_kJ_per_mol": {"rev-vdW-DF2": 267.9, "r²SCAN-D4": 236.6, "r²SCAN+rVV10": 272.7, "PBE0-D4": 232.3, "range": "40.4 kJ/mol, 16% of their mean size"}, "enthalpy_at_298_K_kJ_per_mol": {"rev-vdW-DF2": 264.9, "r²SCAN-D4": 233.6, "r²SCAN+rVV10": 269.6, "PBE0-D4": 229.3, "range": "40.3 kJ/mol, 16% of their mean size"}, "entropy_at_298_K_and_1_bar_J_per_mol_K": 318, "zero_point_change_kJ_per_mol": -4.1}, {"change": "1/2 Cd2(C7H14NS2)4, crystal → CdC14H28N2S4 (the monomer), gas", "static_energy_kJ_per_mol": {"rev-vdW-DF2": 180.9, "r²SCAN-D4": 167.9, "r²SCAN+rVV10": 188.2, "PBE0-D4": 167.3, "range": "20.9 kJ/mol, 12% of their mean size"}, "enthalpy_at_298_K_kJ_per_mol": {"rev-vdW-DF2": 177.5, "r²SCAN-D4": 164.6, "r²SCAN+rVV10": 184.9, "PBE0-D4": 164.0, "range": "20.9 kJ/mol, 12% of their mean size"}, "entropy_at_298_K_and_1_bar_J_per_mol_K": 268, "zero_point_change_kJ_per_mol": -2.7}], "vapour_pressure_over_the_crystal": {"°C": [25, 225, 275, 325], "log10_Pa": {"r²SCAN-D4": [-9.8, 1.7, 3.2, 4.5], "r²SCAN+rVV10": [-13.4, -0.5, 1.3, 2.7], "PBE0-D4": [-9.7, 1.7, 4.5]}, "K_at_which_it_is_133_Pa_(1_Torr)": {"rev-vdW-DF2": 554, "r²SCAN-D4": 512, "r²SCAN+rVV10": 577, "PBE0-D4": 510, "range": "67 K, 12% of their mean size"}, "share_of_the_molecules_there": {"Cd2(C7H14NS2)4": {"rev-vdW-DF2": 2.2e-06, "r²SCAN-D4": 3.6e-05, "r²SCAN+rVV10": 8.3e-06, "PBE0-D4": 7.9e-05}, "CdC14H28N2S4 (the monomer)": {"rev-vdW-DF2": 1.0, "r²SCAN-D4": 1.0, "r²SCAN+rVV10": 1.0, "PBE0-D4": 1.0}}}, "parts_of_the_first_static_energy_kJ_per_mol": {"parting_the_rigid_molecules_in_rev-vdW-DF2": 276.6, "their_relaxing_in_the_gas_in_rev-vdW-DF2": -8.7, "the_D4_term_of_r²SCAN-D4": 146.0, "the_D4_term_of_PBE0-D4": 235.0}, "in_rev-vdW-DF2": {"mean_bonds_Å": {"measured": {"Cd–S": 2.623}, "relaxed_crystal": {"Cd–S": 2.649}, "gas": {"Cd–S": 2.647}}, "crystal": {"density_g_per_cm3": 1.552, "short_contacts_between_molecules_Å": {"S···H": 2.75, "H···H": 2.11, "S···C": 3.52, "Cd···C": 4.0}, "lowest_optical_modes_at_Γ_cm-1": "20 22 23 29 30 33 34 35 36 37 40 40", "space_group": "P2_1/c", "hall_symbol": "-P 2ybc", "cell_Å_and_degrees": [11.267, 11.078, 17.002, 90.0, 110.312, 90.0], "fractional_sites": "Cd 0.6499 0.9258 0.0498; S 0.8120 0.7500 0.1137; S 0.6984 0.9100 0.2092; S 0.7031 0.0443 0.9369; S 0.5684 0.1715 0.0357; N 0.8762 0.7415 0.2811; N 0.6317 0.2765 0.9126; C 0.8035 0.7949 0.2094; C 0.6339 0.1747 0.9555; C 0.9320 0.5241 0.3082; C 0.1036 0.6836 0.3312; C 0.9299 0.8988 0.3945; C 0.7468 0.7512 0.3760; C 0.6643 0.4792 0.9768; C 0.4722 0.4370 0.8454; C 0.8412 0.2734 0.8888; C 0.6346 0.2222 0.7696; C 0.9683 0.6455 0.2805; C 0.8750 0.7731 0.3661; C 0.5663 0.3868 0.9270; C 0.6980 0.2927 0.8507; H 0.8354 0.4978 0.2683; H 0.9363 0.5250 0.3740; H 0.9986 0.4541 0.3033; H 0.1261 0.7721 0.3103; H 0.1695 0.6163 0.3218; H 0.1214 0.6877 0.3992; H 0.0263 0.9071 0.3925; H 0.9347 0.9135 0.4596; H 0.8707 0.9698 0.3548; H 0.7079 0.6630 0.3496; H 0.6772 0.8213 0.3455; H 0.7605 0.7507 0.4434; H 0.7293 0.5044 0.9440; H 0.6173 0.5626 0.9858; H 0.7207 0.4434 0.0392; H 0.4046 0.3668 0.8116; H 0.5178 0.4754 0.8032; H 0.4185 0.5103 0.8615; H 0.8813 0.3237 0.9480; H 0.8675 0.1780 0.9006; H 0.8851 0.3082 0.8447; H 0.5319 0.2386 0.7451; H 0.6505 0.1247 0.7793; H 0.6741 0.2523 0.7220; H 0.9605 0.6371 0.2144; H 0.9408 0.7076 0.4076; H 0.5118 0.3561 0.9658; H 0.6844 0.3891 0.8344"}, "gas": {"Cd2(C7H14NS2)4": {"search": "The learned potential OrbMol-v2 relaxed 40 shaken starts, with any groups turned, and no other isomer tried. DFT relaxed the shape that it has in the crystal's start, and the potential's lowest. They ended within 0.3 kJ/mol.", "ligand_atoms_at_bonding_distance": "Cd has 5 S (×2)", "dipole_D": 0.0, "symmetry_within_0.3_Å": {"symmetry_number": 1}, "lowest_modes_cm-1": "7 15 21 21 23 31 32 35 37 41 43 45", "structure_Å": "Cd 1.246 -0.400 -1.340; Cd -1.246 0.400 1.340; S 2.132 -1.607 -3.513; S 2.856 -2.323 -0.718; S -2.132 1.607 3.513; S -2.856 2.323 0.718; S 1.084 2.151 -1.687; S -1.084 -2.151 1.687; S 1.301 1.032 1.061; S -1.301 -1.032 -1.061; N 3.880 -3.548 -2.886; N -3.880 3.548 2.886; N 1.005 3.659 0.537; N -1.005 -3.659 -0.537; C 3.048 -2.587 -2.418; C -3.048 2.587 2.418; C 1.103 2.426 0.008; C -1.103 -2.426 -0.008; C 3.663 -5.262 -4.686; C 5.339 -3.348 -4.893; C 5.852 -3.503 -1.310; C 4.092 -5.352 -1.129; C -3.663 5.262 4.686; C -5.339 3.348 4.893; C -5.852 3.503 1.310; C -4.092 5.352 1.129; C 2.317 4.368 2.519; C -0.202 4.751 2.443; C 2.284 5.112 -1.089; C -0.279 5.107 -1.076; C -2.317 -4.368 -2.519; C 0.202 -4.751 -2.443; C -2.284 -5.112 1.089; C 0.279 -5.107 1.076; C 3.986 -3.806 -4.346; C 4.809 -4.353 -2.043; C -3.986 3.806 4.346; C -4.809 4.353 2.043; C 0.966 3.862 2.013; C 1.007 4.918 -0.267; C -0.966 -3.862 -2.013; C -1.007 -4.918 0.267; H 2.679 -5.549 -4.286; H 4.415 -5.969 -4.301; H 3.634 -5.377 -5.780; H 5.507 -2.286 -4.663; H 5.354 -3.470 -5.987; H 6.177 -3.934 -4.483; H 6.347 -2.810 -2.006; H 6.618 -4.171 -0.886; H 5.407 -2.920 -0.495; H 3.360 -5.948 -1.695; H 3.573 -4.846 -0.305; H 4.837 -6.042 -0.701; H -2.679 5.549 4.286; H -4.415 5.969 4.301; H -3.634 5.377 5.780; H -5.507 2.286 4.663; H -5.354 3.470 5.987; H -6.177 3.934 4.483; H -6.347 2.810 2.006; H -6.618 4.171 0.886; H -5.407 2.920 0.495; H -3.360 5.948 1.695; H -3.573 4.846 0.305; H -4.837 6.042 0.701; H 2.560 5.363 2.110; H 2.290 4.455 3.616; H 3.121 3.668 2.247; H -1.140 4.410 1.982; H -0.047 5.815 2.203; H -0.311 4.668 3.535; H 3.179 4.946 -0.470; H 2.330 4.441 -1.954; H 2.308 6.151 -1.455; H -1.165 4.943 -0.447; H -0.328 4.416 -1.927; H -0.308 6.139 -1.462; H -2.560 -5.363 -2.110; H -3.121 -3.668 -2.247; H -2.290 -4.455 -3.616; H 1.140 -4.410 -1.982; H 0.047 -5.815 -2.203; H 0.311 -4.668 -3.535; H -3.179 -4.946 0.470; H -2.330 -4.441 1.954; H -2.308 -6.151 1.455; H 1.165 -4.943 0.447; H 0.328 -4.416 1.927; H 0.308 -6.139 1.462; H 3.209 -3.175 -4.800; H 5.365 -4.952 -2.779; H -3.209 3.175 4.800; H -5.365 4.952 2.779; H 0.789 2.863 2.435; H 1.017 5.705 0.500; H -0.790 -2.863 -2.435; H -1.017 -5.705 -0.500"}, "CdC14H28N2S4 (the monomer)": {"search": "The learned potential OrbMol-v2 relaxed 40 shaken starts, with its groups turned and its ligands swung about the metal. DFT relaxed the shape that it has in the crystal's start, and the potential's lowest. They ended within 0.3 kJ/mol.", "net_unpaired_electrons": 0, "ligand_atoms_at_bonding_distance": "Cd has 4 S", "dipole_D": 0.07, "symmetry_within_0.3_Å": {"symmetry_number": 2, "is_chiral": true}, "lowest_modes_cm-1": "13 13 18 35 39 59 62 72 73 96 96 103", "structure_Å": "Cd 0.032 0.000 -0.031; S -0.278 -1.768 -1.854; S -2.337 0.193 -0.970; S 0.886 -0.174 2.371; S 1.867 1.748 0.319; N -2.746 -1.640 -2.902; N 2.827 1.639 2.824; C -1.884 -1.121 -2.002; C 1.950 1.120 1.938; C -2.337 -2.357 -5.252; C -3.168 -4.021 -3.502; C -5.051 -1.405 -1.901; C -4.221 0.265 -3.658; C 3.444 4.017 3.235; C 5.199 2.319 2.488; C 1.743 1.448 5.096; C 3.505 -0.255 4.349; C -2.336 -2.768 -3.780; C -4.144 -1.164 -3.111; C 3.733 2.749 2.431; C 2.981 1.179 4.235; H -1.703 -1.471 -5.409; H -3.348 -2.135 -5.630; H -1.932 -3.180 -5.859; H -3.112 -4.296 -2.439; H -2.769 -4.858 -4.094; H -4.227 -3.896 -3.778; H -4.972 -2.446 -1.554; H -6.095 -1.220 -2.198; H -4.804 -0.740 -1.065; H -3.562 0.385 -4.531; H -3.938 1.008 -2.903; H -5.255 0.467 -3.977; H 3.681 3.903 4.305; H 4.061 4.842 2.847; H 2.387 4.306 3.139; H 5.366 1.423 1.872; H 5.538 2.107 3.515; H 5.831 3.129 2.094; H 1.413 2.493 4.991; H 0.907 0.791 4.828; H 2.001 1.274 6.152; H 4.398 -0.396 3.723; H 2.750 -0.992 4.050; H 3.785 -0.448 5.397; H -1.297 -2.987 -3.495; H -4.517 -1.820 -3.911; H 3.488 2.958 1.380; H 3.776 1.830 4.627"}}}, "doubts": ["Some of these results are doubtful; see the notes after them."], "notes_on_the_results": {"doubts": ["Free CdC14H28N2S4 (the monomer) has 2 modes under 15 cm⁻¹ in size. Unless it's only a group's turning, such a mode swings too far in the harmonic model, and each may overstate the pressure two to four times."]}, "run_times": ["r²SCAN single point on a molecule, to choose its spin, in VASP (98 atoms): 173 s on 32 vCPUs (AMD EPYC).", "rev-vdW-DF2 relaxation of a crystal and its cell in VASP (196 atoms): 1,116 s on 16 vCPUs (AMD EPYC).", "rev-vdW-DF2 force constants of a crystal by finite differences in VASP, 6 runs (196 atoms): 4,105 to 6,892 s each on 16 vCPUs (AMD EPYC, Intel Xeon).", "phonons and free energies from the force constants, in Phonopy (196 atoms): 9 s on 4 vCPUs (Intel Xeon).", "single points on a crystal, up to r²SCAN+rVV10, in VASP (196 atoms): 816 s on 16 vCPUs (AMD EPYC).", "single points on a crystal, up to PBE0, in VASP (196 atoms): 8,375 s on 16 vCPUs (AMD EPYC).", "rev-vdW-DF2 single point on a molecule in its crystal's shape, in VASP (98 atoms): 289 s on 32 vCPUs (AMD EPYC).", "a search of a molecule's shapes, with the learned potential OrbMol-v2, 4 runs (49 to 98 atoms): 74 to 501 s each on 8 vCPUs (AMD EPYC, Intel Xeon).", "rev-vdW-DF2 relaxation of a molecule in VASP, 2 runs (98 atoms): 1,712 to 3,425 s each on 32 vCPUs (AMD EPYC, Intel Xeon).", "rev-vdW-DF2 force constants of a molecule by finite differences in VASP, 17 runs (98 atoms): 2,180 to 4,251 s each on 32 vCPUs (AMD EPYC, Intel Xeon).", "single points on a molecule, up to r²SCAN+rVV10, in VASP (98 atoms): 727 s on 32 vCPUs (Intel Xeon).", "single points on a molecule, up to PBE0, in VASP (98 atoms): 2,923 s on 32 vCPUs (AMD EPYC).", "r²SCAN single point on a molecule, to choose its spin, in VASP (49 atoms): 79 s on 16 vCPUs (AMD EPYC).", "rev-vdW-DF2 relaxation of a molecule in VASP, 2 runs (49 atoms): 957 to 1,387 s each on 16 vCPUs (AMD EPYC, Intel Xeon).", "rev-vdW-DF2 force constants of a molecule by finite differences in VASP, 4 runs (49 atoms): 2,874 to 4,308 s each on 16 vCPUs (AMD EPYC, Intel Xeon).", "single points on a molecule, up to r²SCAN+rVV10, in VASP (49 atoms): 585 s on 16 vCPUs (AMD EPYC).", "single points on a molecule, up to PBE0, in VASP (49 atoms): 503 s on 16 vCPUs (AMD EPYC)."]}